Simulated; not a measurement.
{"title": "The residual resistivity of Rh (fcc) with Sn on sites of Rh, 5.8 for each 100 of all its sites", "composition, at.%": {"Rh": 94.2, "Sn": 5.8}, "the perfect crystal": "Rh (fcc), Fm-3m (225)", "series": ["The residual resistivity of Rh (fcc) with Sn on sites of Rh", "The residual resistivity of Rh (fcc) with defects, about 6 for each 100 of all the crystal's sites", "The residual resistivity of metals with Sn on sites of the host, about 6 for each 100 of all the crystal's sites"], "method": "The Kubo–Greenwood formula, summed by our own script on the levels and velocities of plane-wave PAW DFT in VASP 6.6.1, in r²SCAN, PBEsol and LDA, all on structures that PBEsol relaxed at 400 eV on 2×2×2 k-points. Each method has one self-consistent run on each cell, on 8 other inequivalent k-points, at 400 eV, with a Gaussian smearing of 0.1 eV and the PBE PAW datasets Rh and Sn. The runs have no spin, and no moments were tried. A periodic cell conducts perfectly by itself, so each one's conductivity, as a mean over directions, was summed with an added scattering rate η of 0.1 to 0.5 eV (a Lorentzian's half width), and fitted to 1/(ρ + aη) + cη. The result is the cells' mean ρ, and the extrapolation is our own. The atoms are at rest, so it leaves out phonons, as well as grain boundaries, surfaces, spin–orbit coupling and localisation beyond the cell.", "structures found by": "Three supercells of different shapes each had 208 Rh sites. In each, 12 random Rh atoms were replaced by Sn. Each cell was shaken and relaxed on the learned potential PET-MAD, and PBEsol then relaxed its atoms and its cell. The disorder is frozen in, and wasn't annealed. We didn't calculate whether the crystal would hold so much, or would hold it in this form, so a real film may instead have other defects, clusters or a second phase.", "our tests": "We compared about 680 of our results with about 3 defects for each 100 sites, in PBEsol, with the dilute limit by another method and program, which they needn't match exactly. In hosts with ample carriers, about 530 defects with no spin gave a median of 0.99 times that limit, with four fifths between 0.78 and 1.22 times, and all between 0.3 and 2.5. Another 70 weak scatterers, whose limit is under 5 µΩ·cm, gave 0.8 to 2.3 times, and 34 that were run with spin 0.2 to 1.9. In semimetals and other hosts with few carriers, 46 gave 0.1 to 3.3 times. That leaves out the cases that we call unresolved and ten whose guests lay in another place, and no larger amount was compared. The functionals share these errors, so their spread is no bound on them.", "lab check": "This method narrowly passed its lab check on crystals. r²SCAN (or PBEsol, for three with moments) was off by a factor of 1.32 on average, where our limit for passing is 1.35, against the measured residual resistivities of 21 crystals with 2 to 26% of vacancies or solutes. It gave 0.6 to 1.3 times the measured value, but 3.5 times for one nitride whose perfect crystal is unstable. It put in the right order all ten pairs that differ only in amount, and whose measured values differ by over 20%. None had interstitials or exchanged atoms, and none was of NiAl, TiN, Ru, Mo, Rh or Ir.", "results": {"r²SCAN": {"the residual resistivity, in µΩ·cm": 21.0, "the same from each cell alone, µΩ·cm": [20.6, 20.1, 22.3], "the same from η of 0.2 to 0.6 eV, µΩ·cm": 21.5, "the same for the perfect crystal, which should give zero, µΩ·cm": 0.3, "states at the Fermi level, per eV and atom": 1.2, "the perfect crystal's states there": 1.1}, "PBEsol": {"the residual resistivity, in µΩ·cm": 21.1, "the same from each cell alone, µΩ·cm": [20.6, 20.4, 22.3], "the same from η of 0.2 to 0.6 eV, µΩ·cm": 21.6, "the same for the perfect crystal, which should give zero, µΩ·cm": 0.3, "states at the Fermi level, per eV and atom": 1.2, "the perfect crystal's states there": 1.2}, "LDA": {"the residual resistivity, in µΩ·cm": 21.0, "the same from each cell alone, µΩ·cm": [20.5, 20.4, 22.1], "the same from η of 0.2 to 0.6 eV, µΩ·cm": 21.5, "the same for the perfect crystal, which should give zero, µΩ·cm": 0.3, "states at the Fermi level, per eV and atom": 1.2, "the perfect crystal's states there": 1.2}}, "the methods' range, as % of their mean": 0, "the resistivity over the number of defects for each 100 of all the sites, µΩ·cm": {"r²SCAN": 3.6, "PBEsol": 3.7, "LDA": 3.6}, "each element's rough share of the states at the Fermi level within the atoms' spheres, in r²SCAN, %": {"Rh": 99, "Sn": 1}, "the relaxed cells, in PBEsol": {"density, g/cm³": 12.5, "the perfect crystal's density, g/cm³": 12.7, "swelling over the perfect crystal with as many sites, % by volume (unsure by 0.5 points or more)": 2.5, "the largest principal strain of any cell against the perfect crystal, at equal volumes, % (unsure by up to 2 points)": 0.1, "rms move of the atoms from their sites, Å": 0.05, "shortest and typical distance from an atom of the first element to the nearest of the second, Å": {"Sn–Sn": [2.93, 3.49], "Sn–Rh": [2.61, 2.67], "Rh–Rh": [2.6, 2.64]}}, "the first cell": {"vectors, Å": [[3.811, -9.509, 9.524], [3.789, -7.605, -11.418], [13.32, 5.712, 0.014]], "atoms, Å": [["Rh", 17.1, -3.8, -9.5], ["Rh", 17.1, -5.71, -7.61], ["Rh", 17.13, -7.58, -5.72], ["Rh", 15.26, -11.42, -3.79], ["Rh", 17.13, -9.45, -3.83], ["Rh", 19.03, -7.6, -3.81], ["Rh", 15.19, -13.35, -1.88], ["Rh", 19.05, -9.47, -1.89], ["Rh", 11.41, -5.69, -9.5], ["Rh", 13.31, -3.84, -9.47], ["Rh", 15.25, -1.91, -9.46], ["Rh", 9.45, -9.49, -7.68], ["Rh", 11.45, -7.63, -7.65], ["Rh", 13.32, -5.73, -7.59], ["Rh", 15.2, -3.82, -7.63], ["Rh", 9.47, -11.41, -5.67], ["Rh", 11.43, -9.52, -5.7], ["Rh", 13.31, -7.61, -5.71], ["Rh", 15.21, -5.7, -5.69], ["Rh", 17.09, -3.82, -5.74], ["Rh", 9.5, -13.34, -3.81], ["Rh", 11.38, -11.41, -3.76], ["Rh", 13.32, -9.45, -3.76], ["Rh", 15.2, -7.6, -3.79], ["Rh", 17.09, -5.73, -3.8], ["Rh", 9.48, -15.22, -1.9], ["Rh", 11.39, -13.37, -1.93], ["Rh", 13.35, -11.41, -1.95], ["Rh", 15.2, -9.48, -1.93], ["Rh", 17.15, -7.6, -1.91], ["Rh", 15.24, -11.38, 0.0], ["Rh", 17.18, -9.49, 0.06], ["Rh", 19.03, -7.6, 0.04], ["Rh", 5.66, -7.62, -9.54], ["Rh", 7.57, -5.74, -9.56], ["Rh", 9.45, -3.75, -9.48], ["Rh", 5.69, -9.5, -7.6], ["Rh", 7.55, -7.58, -7.65], ["Rh", 9.55, -5.71, -7.64], ["Rh", 11.45, -3.85, -7.6], ["Rh", 13.31, -1.9, -7.6], ["Rh", 15.22, 0.01, -7.58], ["Rh", 5.69, -11.46, -5.76], ["Rh", 7.59, -9.55, -5.75], ["Rh", 11.45, -5.68, -5.69], ["Rh", 13.34, -3.81, -5.7], ["Rh", 15.21, -1.94, -5.73], ["Rh", 7.59, -11.44, -3.82], ["Rh", 9.48, -9.53, -3.78], ["Rh", 11.42, -7.56, -3.8], ["Rh", 13.32, -5.7, -3.79], ["Rh", 15.23, -3.81, -3.81], ["Rh", 7.59, -13.32, -1.91], ["Rh", 9.42, -11.43, -1.94], ["Rh", 11.39, -9.43, -1.96], ["Rh", 13.29, -7.55, -1.9], ["Rh", 15.23, -5.66, -1.92], ["Rh", 17.1, -3.81, -1.84], ["Rh", 7.58, -15.23, 0.0], ["Rh", 9.44, -13.34, -0.02], ["Rh", 13.3, -9.47, -0.01], ["Rh", 17.17, -5.67, 0.03], ["Rh", 15.29, -9.45, 1.96], ["Rh", 17.19, -7.56, 1.98], ["Rh", 3.78, -7.64, -7.6], ["Rh", 5.63, -5.76, -7.64], ["Rh", 5.68, -7.61, -5.74], ["Rh", 7.55, -5.75, -5.64], ["Rh", 9.53, -3.84, -5.65], ["Rh", 11.51, -1.91, -5.64], ["Rh", 13.31, 0.02, -5.71], ["Rh", 7.59, -7.59, -3.73], ["Rh", 9.52, -5.67, -3.75], ["Rh", 11.42, -3.82, -3.77], ["Rh", 13.32, -1.94, -3.76], ["Rh", 5.71, -11.45, -1.87], ["Rh", 7.62, -9.5, -1.86], ["Rh", 9.5, -7.58, -1.89], ["Rh", 11.43, -5.72, -1.89], ["Rh", 13.3, -3.81, -1.88], ["Rh", 15.21, -1.98, -1.87], ["Rh", 7.61, -11.4, 0.01], ["Rh", 9.47, -9.44, 0.02], ["Rh", 11.42, -7.6, 0.02], ["Rh", 13.28, -5.67, 0.03], ["Rh", 15.2, -3.82, 0.05], ["Rh", 7.61, -13.31, 1.91], ["Rh", 9.48, -11.41, 1.92], ["Rh", 11.4, -9.48, 1.93], ["Rh", 13.29, -7.6, 1.96], ["Rh", 15.23, -5.66, 1.97], ["Rh", 17.13, -3.8, 1.93], ["Rh", 13.34, -9.43, 3.89], ["Rh", 15.24, -7.58, 3.83], ["Rh", 17.13, -5.68, 3.83], ["Rh", 3.82, -5.71, -5.73], ["Rh", 5.63, -3.79, -5.65], ["Rh", 7.6, -1.89, -5.66], ["Rh", 3.79, -7.61, -3.8], ["Rh", 5.69, -5.71, -3.8], ["Rh", 7.59, -3.82, -3.83], ["Rh", 9.55, -1.9, -3.83], ["Rh", 11.42, 0.02, -3.8], ["Rh", 13.29, 1.95, -3.79], ["Rh", 5.69, -7.58, -1.84], ["Rh", 7.59, -5.69, -1.88], ["Rh", 9.54, -3.82, -1.88], ["Rh", 11.41, -1.89, -1.89], ["Rh", 13.25, 0.01, -1.88], ["Rh", 5.73, -9.51, 0.02], ["Rh", 7.59, -7.6, 0.0], ["Rh", 9.52, -5.7, 0.01], ["Rh", 11.41, -3.8, 0.01], ["Rh", 13.28, -1.94, 0.02], ["Rh", 5.73, -11.38, 1.91], ["Rh", 7.61, -9.49, 1.92], ["Rh", 9.51, -7.6, 1.91], ["Rh", 11.41, -5.7, 1.93], ["Rh", 13.32, -3.81, 1.92], ["Rh", 15.22, -1.94, 1.96], ["Rh", 7.6, -11.39, 3.81], ["Rh", 9.51, -9.5, 3.82], ["Rh", 11.41, -7.59, 3.83], ["Rh", 13.33, -5.7, 3.83], ["Rh", 15.23, -3.79, 3.86], ["Rh", 13.35, -7.61, 5.74], ["Rh", 15.22, -5.67, 5.73], ["Rh", 17.14, -3.79, 5.72], ["Rh", 5.73, -13.27, 3.81], ["Rh", 3.8, -3.76, -3.78], ["Rh", 5.67, -1.87, -3.81], ["Rh", 7.6, 0.05, -3.81], ["Rh", 3.84, -5.71, -1.89], ["Rh", 5.67, -3.82, -1.89], ["Rh", 9.56, 0.04, -1.89], ["Rh", 11.44, 1.93, -1.89], ["Rh", 13.3, 3.82, -1.9], ["Rh", 3.83, -7.65, 0.02], ["Rh", 5.7, -5.7, 0.03], ["Rh", 7.61, -3.82, 0.05], ["Rh", 9.56, -1.9, 0.04], ["Rh", 11.41, 0.01, 0.03], ["Rh", 13.31, 1.93, 0.02], ["Rh", 5.71, -7.62, 1.92], ["Rh", 7.6, -5.76, 1.88], ["Rh", 9.55, -3.8, 1.89], ["Rh", 11.43, -1.9, 1.94], ["Rh", 13.29, 0.0, 1.95], ["Rh", 5.7, -9.5, 3.82], ["Rh", 7.61, -7.6, 3.82], ["Rh", 9.52, -5.73, 3.81], ["Rh", 11.45, -3.8, 3.79], ["Rh", 13.31, -1.89, 3.82], ["Rh", 15.23, -0.01, 3.79], ["Rh", 5.71, -11.39, 5.7], ["Rh", 7.61, -9.49, 5.72], ["Rh", 9.51, -7.6, 5.72], ["Rh", 11.47, -5.75, 5.73], ["Rh", 13.32, -3.8, 5.73], ["Rh", 15.22, -1.9, 5.71], ["Rh", 11.43, -7.62, 7.63], ["Rh", 13.33, -5.74, 7.6], ["Rh", 15.26, -3.78, 7.59], ["Rh", 1.89, -3.71, -1.9], ["Rh", 3.81, -1.88, -1.9], ["Rh", 5.67, 0.05, -1.9], ["Rh", 3.79, -3.77, -0.02], ["Rh", 5.68, -1.88, 0.02], ["Rh", 7.61, 0.05, 0.02], ["Rh", 9.52, 1.92, 0.01], ["Rh", 11.44, 3.8, 0.01], ["Rh", 3.82, -5.72, 1.93], ["Rh", 5.64, -3.82, 1.84], ["Rh", 7.61, -1.85, 1.85], ["Rh", 9.54, 0.02, 1.88], ["Rh", 11.42, 1.91, 1.91], ["Rh", 3.79, -7.63, 3.81], ["Rh", 5.67, -5.75, 3.82], ["Rh", 9.54, -1.86, 3.79], ["Rh", 11.42, 0.02, 3.83], ["Rh", 5.69, -7.62, 5.71], ["Rh", 7.59, -5.74, 5.73], ["Rh", 11.47, -1.85, 5.72], ["Rh", 5.7, -9.52, 7.62], ["Rh", 7.58, -7.62, 7.61], ["Rh", 9.52, -5.77, 7.66], ["Rh", 1.89, -1.89, 0.01], ["Rh", 3.79, -0.01, -0.01], ["Rh", 5.69, 1.89, 0.03], ["Rh", 1.9, -3.77, 1.94], ["Rh", 3.77, -1.89, 1.91], ["Rh", 5.71, 0.01, 1.89], ["Rh", 3.81, -3.81, 3.8], ["Rh", 3.8, -5.72, 5.7], ["Rh", 3.81, -7.61, 7.61], ["Rh", 17.12, -3.8, 9.53], ["Sn", 17.15, -11.4, -1.88], ["Sn", 9.5, -7.61, -5.71], ["Sn", 11.33, -11.33, -0.15], ["Sn", 15.24, -7.58, 0.02], ["Sn", 13.46, -11.33, 2.01], ["Sn", 7.52, -3.94, -7.53], ["Sn", 5.69, -9.52, -3.8], ["Sn", 15.21, 0.01, -3.77], ["Sn", 15.21, 0.0, 0.02], ["Sn", 7.62, -1.89, -1.89], ["Sn", 7.52, -3.8, 3.72], ["Sn", 9.6, -3.81, 5.8]]}, "run_times": ["relaxations with the learned potential PET-MAD, and not DFT, 4 runs (208 atoms): 27 to 39 s each on 4 vCPUs (AMD EPYC, Intel Xeon).", "PBEsol relaxation, in VASP, 4 runs (208 atoms): 1,520 to 2,844 s each on 32 vCPUs (AMD EPYC, Intel Xeon).", "r²SCAN single point with optical matrix elements, in VASP, 6 runs (208 atoms): 2,583 to 8,525 s each on 32 vCPUs (AMD EPYC).", "PBEsol single point with optical matrix elements, in VASP, 6 runs (208 atoms): 1,540 to 5,615 s each on 32 vCPUs (AMD EPYC, Intel Xeon).", "LDA single point with optical matrix elements, in VASP, 6 runs (208 atoms): 1,987 to 5,687 s each on 32 vCPUs (AMD EPYC)."]}